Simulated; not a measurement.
{"formula": "BaTiGe3O9", "space_group": "P-6c2", "property": "Bader charges", "method": {"name": "r²SCAN, with Bader's analysis of the density", "program": "our DFT code", "known_error": "In our tests on over 100 crystals, our DFT code's and VASP's mean charges of an element differed by 0.01 e in the median, and by about 0.3 e at most, in perchlorates, where our DFT code's match a calculation with all the electrons."}, "notes": ["A Bader charge is not an oxidation state: in a salt it's usually smaller, and in an alloy it also counts how the atoms share the space.", "Our own script averages the atoms' charges, and gives any maximum of the density on a bond between two like atoms of a non-metal or metalloid to those atoms.", "The remaining notes are on the crystal's structure and ground state.", "In a wide-gap oxide of Ti, V, Nb, Ta, Mo or W, the gap in r²SCAN is typically 0 to 15% below the measured edge of absorption, by our tests."], "structure": {"cell": {"a": 6.825, "c": 10.201}, "sites": [["Ba", "2a", 0, 0, 0], ["Ti", "2c", "1/3", "2/3", 0], ["Ge", "6k", 0.4448, 0.0329, 0.25], ["O", "6k", 0.3929, 0.2634, 0.25], ["O", "12l", 0.1088, 0.4199, 0.1078]], "relaxed_in": "r²SCAN", "starting_structure": "a calculated one from the Materials Project"}, "values": {"mean_charges_e": {"Ba": 1.72, "Ti": 2.43, "Ge": 2.5, "O": -1.29}, "mean_basin_volumes_Å3": {"Ba": 27.0, "Ti": 6.8, "Ge": 7.9, "O": 15.9}}, "ground_state": {"method": "r²SCAN", "program": "our DFT code", "energy_above_hull_meV_per_atom": 19, "magnetic_order": "none"}, "notes_on_the_results": {"notes": ["The basins leave out 3% of the cell, where the density is under 0.001 electrons per bohr³."]}, "run_times": {"this_property": ["Our DFT code, r²SCAN single point with Bader charges (28 atoms, 144 k-points): 66 s on 4 vCPUs (AMD EPYC)."]}}